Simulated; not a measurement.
{"formula": "Na5PS4Cl2", "space_group": "Amm2", "property": "Bader charges", "method": {"name": "r²SCAN, with Bader's analysis of the density", "program": "our DFT code", "known_error": "In our tests on over 100 crystals, our DFT code's and VASP's mean charges of an element differed by 0.01 e in the median, and by about 0.3 e at most, in perchlorates, where our DFT code's match a calculation with all the electrons."}, "notes": ["A Bader charge is not an oxidation state: in a salt it's usually smaller, and in an alloy it also counts how the atoms share the space.", "Our own script averages the atoms' charges, and gives any maximum of the density on a bond between two like atoms of a non-metal or metalloid to those atoms.", "The remaining notes are on the crystal's structure and ground state.", "The gap in r²SCAN is typically 20 to 30% too narrow, by our tests."], "structure": {"cell": {"a": 8.069, "b": 10.643, "c": 6.688}, "sites": [["Na", "2a", 0, 0, 0], ["Na", "8f", 0.2577, 0.1957, 0.4876], ["P", "2b", 0.5, 0, 0.9764], ["S", "4c", 0.2944, 0, 0.7952], ["S", "4e", 0.5, 0.1548, 0.1602], ["Cl", "4d", 0, 0.1997, 0.2314]], "relaxed_in": "r²SCAN", "starting_structure": "a calculated one, made by putting other elements into a structure from the Materials Project or the Crystallography Open Database and relaxing it with the learned potential PET-OMat"}, "values": {"mean_charges_e": {"Na": 0.87, "P": 1.58, "S": -1.04, "Cl": -0.89}, "mean_basin_volumes_Å3": {"Na": 10.0, "P": 10.5, "S": 36.5, "Cl": 36.9}}, "ground_state": {"method": "r²SCAN", "program": "our DFT code", "energy_above_hull_meV_per_atom": 40, "magnetic_order": "none"}, "notes_on_the_results": {"notes": ["The basins leave out 2% of the cell, where the density is under 0.001 electrons per bohr³."]}, "run_times": {"this_property": ["Our DFT code, r²SCAN single point with Bader charges (12 atoms, 144 k-points): 21 s on 4 vCPUs (Intel Xeon)."]}}